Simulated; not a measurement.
{"formula": "CuV2S4", "space_group": "Fd-3m", "property": "relaxed structure and ground state", "method": {"name": "vdW-DF2", "program": "VASP 6.6.1", "in_general": "The crystal is relaxed with density functional theory in VASP, a plane-wave PAW code, using vdW-DF2, a nonlocal van der Waals functional, with spin. DFT starts from a learned potential's guess (PET-MAD or PET-OMat) where that lies near the starting structure, and from the starting structure too where the guess goes far. A few collinear magnetic orders are tried wherever a moment survives, and the relaxation keeps the starting symmetry unless such an order lowers it. All this is at 0 K, for perfectly ordered crystals, without zero-point energy, spin–orbit coupling or a Hubbard U. VASP gives the energies, forces and stresses, and our own optimiser moves the atoms and the cell, with the stress corrected for the finite cutoff.", "caveats": ["This functional's exchange is a GGA's, which makes a magnetic insulator's gap far too narrow, or closes it. In our test rev-vdW-DF2 gave NiCl₂ 1.0 eV, where HSE06 gave 4.2.", "The ground state's runs didn't search the filling of the open d or f shell, so a state of lower energy, perhaps with a gap, may have been missed."]}, "notes": ["This functional's exchange is a GGA's, which makes a magnetic insulator's gap far too narrow, or closes it. In our test rev-vdW-DF2 gave NiCl₂ 1.0 eV, where HSE06 gave 4.2."], "values": {"volume_Å3_per_atom": 18.75, "density_g_per_cm3": 3.71, "formation_energy_eV_per_atom": -0.877, "band_gap_eV": 0.0, "magnetic_order": "ferromagnetic", "net_spin_moment_μB_per_formula_unit": 3.0, "largest_atomic_spin_moment_μB": 1.44}, "structure": {"origin_choice": 2, "cell": {"a": 10.165}, "sites": [["Cu", "8a", 0.125, 0.125, 0.125], ["V", "16d", 0.5, 0.5, 0.5], ["S", "32e", 0.2572, 0.2572, 0.2572]], "relaxed_in": "vdW-DF2", "starting_structure": "a calculated one from the Materials Project", "before_relaxation": {"space_group": "Fd-3m", "origin_choice": 2, "cell": {"a": 9.872}, "sites": [["Cu", "8a", 0.125, 0.125, 0.125], ["V", "16d", 0.5, 0.5, 0.5], ["S", "32e", 0.2561, 0.2561, 0.2561]]}}, "notes_on_the_results": {"notes": ["Relaxed CuV₂S₄: space group Fd-3m, 14 atoms in the primitive cell, 18.75 Å³ per atom, 3.71 g/cm³", "Neighbours: Cu has 4 S at 2.33 Å [CuS₄ tetrahedron]. V has 6 S at 2.47 Å [VS₆ octahedron, angles 87 to 93°]. S has 1 Cu at 2.33 Å and 3 V at 2.47 Å. The shortest V–V distance is 3.59 Å.", "Formation energy: −0.877 eV per atom, from fcc Cu (space group Fm-3m), bcc V (space group Im-3m) and orthorhombic S₈ (space group Fddd).", "Magnetism: ferromagnetic, with a net moment of 3.00 μB per formula unit (μ₀M = 0.266 T). The moments within atomic spheres, whose radii are about 0.4 of each atom's shortest bond and so grow with it, are Cu −0.09, V 1.44, S −0.06 μB.", "This is the lowest state found from 14 collinear starts. On the structure relaxed from parallel spins, rougher runs with fewer k-points give the states these energies in meV per V, by the share of V–V pairs that are opposed: parallel, 0; 2/3 at 3.59 Å and 2/3 at 6.22 Å, +12.2; 1/4 at 3.59 Å and half at 6.22 Å, +21; 1/3 at 3.59 Å and 2/3 at 6.22 Å, +21. With each relaxed and with the full k-points, the best other state lies 6.8 meV per V higher. The list leaves out further states, from +27 up.", "The V ions lie on a symmetry axis with their d level partly filled. Uniform strains that split it led to no clearly lower state, but no run started from a Jahn–Teller distortion that alternates from ion to ion. So vdW-DF2 could have missed a gap that needs such a distortion, or an order of the orbitals or charges.", "Band gap (vdW-DF2): none, or under 0.05 eV, as the valence and conduction bands touch or nearly do. The density of states at the Fermi level, averaged over about 0.1 eV, is 1.00 per eV per atom. Its spin polarisation is 100%, in favour of the majority spin. It is a half-metal: the minority spin has a gap of 0.25 eV, with the Fermi level 0.10 eV above the gap's lower edge."]}, "run_times": {"this_calculation": ["VASP, vdW-DF2 single point, 16 runs (14 atoms): from 48 s (3×3×3 k-mesh, spin-polarised, light settings) to 6.2 min (200 k-points, spin-polarised) on 16 vCPUs, summing to 44 min.", "VASP, vdW-DF2 single point, 3 runs (28 atoms, 64 k-points, spin-polarised, light settings): 5.2 to 6.5 min each on 32 vCPUs (AMD EPYC), summing to 18 min.", "The learned potential PET-OMat, finite-difference Hessian to precondition DFT's relaxation, 2 runs (14 atoms): 11 to 12 s each on 4 vCPUs (Intel Xeon).", "VASP, vdW-DF2 relaxation, 2 runs (14 atoms, 5×5×5 k-mesh, spin-polarised): 8.7 min (3 steps) and 23 min (4 steps) on 16 vCPUs (Intel Xeon).", "VASP, vdW-DF2 single point with band energies (14 atoms, 6×6×6 k-mesh, bands at 36 k-points, spin-polarised): 13 min on 16 vCPUs (Intel Xeon).", "Together these used 33 vCPU-hours."]}}